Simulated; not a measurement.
{"formula": "URhGa5", "space_group": "P4/mmm", "property": "surface energy and work function", "of": {"face": "(0 0 1)", "terminations": ["2 Ga, with Rh at 1.35 Å beneath it as cut", "UGa, with 2 Ga at 2.09 Å beneath it as cut"]}, "method": {"name": "r²SCAN on a slab", "program": "dft", "known_error": "In our r²SCAN tests on four faces of Fe and Ni, work functions were 0.25 to 1.0 eV too low, and Fe's mean surface energy matched measurement; other magnets' are untested."}, "notes": ["The slab was started in the crystal's magnetic order, and no other was tried at the face.", "Its f electrons can settle in other orbitals than the crystal's, which isn't checked directly. In our tests that moved a metal's surface energy by about 0.1 J/m², and made an oxide's far too high.", "The surface stress is rough: in our test on one face of a metal, it went from 0.8 to 1.9 N/m with the mesh and the thickness.", "The moments are sizes, for each element's outermost atoms, however deep those lie. Each is within a sphere whose radius is about 0.4 of its atom's shortest bond, so a change in that bond at the face changes the value by that alone.", "The cut breaks 21.7 Ga–Ga (3.00 Å), 21.7 U–Ga (3.00 Å) and 5.4 U–Rh (3.44 Å) bonds per nm², for the two new faces together.", "The slab's two sides differ, so its energy and stress are their means, and any pair of numbers is in the order of the terminations.", "The slab is bare and stoichiometric. A learned potential (PET-OMat) chose its cut and starting positions, from which r²SCAN relaxed it, with its middle held. A reconstruction may have been missed, and no other thickness was tried.", "The values leave out spin–orbit coupling.", "The remaining notes are on the crystal's structure and ground state.", "A partly filled 5f shell has several states in r²SCAN, and a calculation can end in one that is up to 0.1 eV per atom above the lowest, with another gap and another ranking of the magnetic orders. In our tests, r²SCAN's volumes for metals with moments on uranium ran from 4% too small to 7% too large.", "DFT can miss strong correlation in the 5f bands of uranium, so the real states at the Fermi level may be quite different.", "r²SCAN can give a metal moments that are too large, or that the real one lacks, and can choose the wrong order."], "caution": "Some of these results are doubtful; see the notes after them.", "values": {"mean_surface_energy_J_per_m2": 1.25, "work_function_eV": [3.98, 3.21], "mean_tensile_surface_stress_averaged_over_directions_N_per_m": 1.2, "outer_atoms_move_out_from_slab_middle_A": [{"Ga": -0.18}, {"U": -0.01, "Ga": -0.22}], "moment_within_spheres_of_topmost_atoms_μB": [{"U": 2.19}, {"U": 2.55}], "their_moment_within_spheres_in_the_crystal_μB": [{"U": 2.21}, {"U": 2.21}]}, "structure": {"cell": {"a": 4.29, "c": 6.878}, "sites": [["U", "1a", 0, 0, 0], ["Rh", "1b", 0, 0, 0.5], ["Ga", "1c", 0.5, 0.5, 0], ["Ga", "4i", 0, 0.5, 0.3041]], "relaxed_in": "r²SCAN", "starting_structure": "a calculated one from the Materials Project", "slab": {"atoms": 56, "thickness_A": 13.8, "surface_cell": {"a": 6.07, "b": 12.13, "gamma": 90.0}}}, "ground_state": {"method": "r²SCAN", "program": "dft", "energy_above_hull_meV_per_atom": 0, "magnetic_order": "antiferromagnetic"}, "notes_on_the_results": {"notes": ["Those differ slightly, which adds to the error of any difference between the runs, and can by itself fail a check.", "Relaxing forms new Ga–Ga bonds of 2.66 Å in place of severed ones, and doubles the face's cell.", "Another cut of this face gives 1.53 J/m².", "The remaining notes are on the crystal's structure and ground state.", "The ground state's moments on uranium are the spins alone, without the orbital moments that spin–orbit coupling brings. The real moments on uranium, and their order, may be quite different, and in many such metals they vanish.", "Spin–orbit coupling takes the ground state's density of states at the Fermi level from 0.38 to 0.23 per eV per atom."]}, "run_times": {"this_property": ["The learned potential PET-OMat, first guess at the structure, which DFT may not use (14 atoms): 9 s on 4 vCPUs (AMD EPYC).", "The learned potential PET-OMat, screening and relaxations of candidate slabs, 3 runs (at most 96 atoms): from 36 s (1 face) to 3.8 min (12 faces) on 16 vCPUs (AMD EPYC), summing to 5.7 min.", "r²SCAN relaxation in a fixed cell, 2 runs (spin-polarised, cell with vacuum): 32 min (42 atoms, 25 k-points, 5 steps) and 55 min (70 atoms, 12 k-points, 6 steps) on 16 vCPUs.", "r²SCAN single point, 2 runs (spin-polarised, cell with vacuum): 29 min (42 atoms, 49 k-points) and 2.5 h (70 atoms, 27 k-points) on 16 vCPUs (Intel Xeon).", "r²SCAN single point, 6 runs (spin-polarised): from 24 s (28 atoms, 81 k-points, cell with vacuum) to 6.9 min (56 atoms, 45 k-points, cell with vacuum) on 16 vCPUs, summing to 22 min.", "r²SCAN relaxation in a fixed cell, 2 runs (spin-polarised, cell with vacuum): 64 s (28 atoms, 36 k-points, 5 steps) and 3.4 min (56 atoms, 18 k-points, 4 steps) on 16 vCPUs.", "Together these used 80 vCPU-hours.", "These runs were for 4 cuts of its faces together."]}}